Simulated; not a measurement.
{"formula": "Mg2ZnSb2", "space_group": "Ibam", "property": "lattice thermal conductivity", "of": {"temperature_K": 300}, "method": {"name": "the phonons' Boltzmann equation with three-phonon, four-phonon and isotope scattering but none by electrons, and wave-like tunnelling between branches, on forces from r²SCAN", "program": "The DFT code, phono3py 4.13 and FourPhonon 1.3, with our own scripts for the force constants", "known_error": "In our test of r²SCAN near 300 K on 7 crystals with such strongly damped phonons, it was typically a factor of 1.4 from the measured value, and mostly too low. None of those was a metal or a magnet, or held hydrogen."}, "notes": ["The crystal is taken as perfectly ordered, and any mixing of its elements on one kind of site, as in a solid solution, would usually lower the conductivity, and greatly if their masses differ widely.", "The conductivity is a mean over directions, for the perfect lattice as it is at 0 K, whether or not that survives to this temperature.", "The force constants were fitted to the forces in 128 randomly displaced supercells, without the long-range forces of Born charges, which need a gap.", "In r²SCAN the crystal has no gap, or one of under 0.1 eV. Heat that electrons carry, which is most of a good metal's, is left out, and so is their scattering of phonons. In our test, InAs, InSb and black phosphorus, whose calculated gaps are under 0.1 eV, came within 13% of their measured conductivities. Cu, TiC and θ-TaN came within 15% of the lattice's part in published calculations that have that scattering, but W was 4 times as high. Al was about 2 to 3.5 times as high as published even without it. TiN, HfN, TaC and NbC, which were checked for their high values, were 4 to 9 times as high as published lattice parts.", "The strongest bonds set the cubic forces' share, which says little of a loosely held atom.", "The carriers' medians are weighted by the heat that each mode carries, and that of the free path needn't be the product of the other two. These medians follow whichever modes still carry the heat, so more scattering can raise them.", "Branches are counted from the lowest at each wavevector.", "The phonons' mesh has 990 wavevectors, and a listed mode's share of the heat is that of all its equivalent wavevectors together. The modes nearest Γ also stand for the longer waves that the mesh misses, so their shares, and those of the lowest frequencies, depend on the mesh.", "Tunnelling between branches is in the conductivity, and is left out of the shares of the heat and of the medians.", "The heat capacity and the diffusivity too are the vibrations' alone.", "The supercells' electrons are smeared by 0.2 eV, which weakens any anomaly that comes from the Fermi surface.", "Wavevectors q are in the reciprocal axes of the conventional cell.", "The values leave out spin–orbit coupling."], "caution": "Some of these results are doubtful; see the notes after them.", "values": {"conductivity_W_per_m_K": 1.3, "conductivity_by_axis_W_per_m_K": {"a": 1.5, "b": 1.0, "c": 1.4}, "isotopically_pure_conductivity_W_per_m_K": 1.3, "conductivity_in_100_nm_grains_W_per_m_K": 0.99, "conductivity_by_axis_within_one_100_nm_grain_W_per_m_K": {"a": 1.1, "b": 0.72, "c": 1.1}, "frequency_below_which_heat_is_carried_in_100_nm_grains_cm-1": {"50%": 43, "90%": 101}, "percent_of_heat_by_the_lowest_three_branches_in_100_nm_grains": 63, "lattice_thermal_diffusivity_mm2_per_s": 0.8, "isochoric_heat_capacity_MJ_per_m3_K": 1.66, "heat_carriers": {"median_free_path_nm": 21, "median_speed_km_per_s": 2.0, "median_lifetime_ps": 9.2, "percent_of_heat_capacity_that_carries_half_the_heat": 0.5}, "frequency_below_which_heat_is_carried_cm-1": {"50%": 33, "90%": 79}, "percent_of_heat_by_frequency_cm-1": {"0 to 20": 26, "20 to 40": 35, "40 to 60": 19, "60 to 80": 11, "80 to 100": 2, "100 to 120": 2, "120 to 140": 1, "over 140": 5}, "percent_of_heat_by_branch": {"1": 17, "2": 37, "3": 19, "4": 5, "5": 3, "6": 3, "7 to 30": 16}, "modes_that_carry_the_most_heat": [{"branch": 2, "at": "q = (0, 1/5, 0)", "equivalent_wavevectors": 2, "frequency_cm-1": 15, "speed_km_per_s": 2.5, "lifetime_ps": 120, "percent_of_heat": 4.6}, {"branch": 2, "at": "q = (0, 0, 1/11)", "equivalent_wavevectors": 2, "frequency_cm-1": 14, "speed_km_per_s": 2.7, "lifetime_ps": 120, "percent_of_heat": 4.3}, {"branch": 2, "at": "q = (1/9, 0, 1/11)", "equivalent_wavevectors": 4, "frequency_cm-1": 18, "speed_km_per_s": 2.4, "lifetime_ps": 64, "percent_of_heat": 3.5}, {"branch": 1, "at": "q = (1/9, 0, 0)", "equivalent_wavevectors": 2, "frequency_cm-1": 12, "speed_km_per_s": 2.1, "lifetime_ps": 120, "percent_of_heat": 2.9}, {"branch": 3, "at": "q = (1/9, 0, 0)", "equivalent_wavevectors": 2, "frequency_cm-1": 20, "speed_km_per_s": 3.7, "lifetime_ps": 35, "percent_of_heat": 2.8}, {"branch": 3, "at": "q = (1/9, 1/5, 1/11)", "equivalent_wavevectors": 8, "frequency_cm-1": 38, "speed_km_per_s": 3.7, "lifetime_ps": 10, "percent_of_heat": 2.5}, {"branch": 1, "at": "q = (0, 1/5, 0)", "equivalent_wavevectors": 2, "frequency_cm-1": 12, "speed_km_per_s": 2.0, "lifetime_ps": 96, "percent_of_heat": 2.5}, {"branch": 2, "at": "q = (1/9, 1/5, 0)", "equivalent_wavevectors": 4, "frequency_cm-1": 20, "speed_km_per_s": 2.5, "lifetime_ps": 38, "percent_of_heat": 2.4}], "heat_capacity_weighted_anharmonic_linewidth_percent_of_frequency": 7.0, "cubic_forces_at_classical_thermal_displacements_percent_of_harmonic": 26, "four_phonon_percent_of_heat_carrying_phonons_scattering": 14, "tunnelling_percent_of_conductivity": 15}, "structure": {"cell": {"a": 6.833, "b": 11.85, "c": 5.913}, "sites": [["Mg", "8j", 0.1593, 0.3796, 0], ["Zn", "4a", 0, 0, 0.25], ["Sb", "8j", 0.2376, 0.1369, 0]], "relaxed_in": "r²SCAN", "starting_structure": "a guess, made by putting other elements into another crystal's structure, and relaxing or resizing it with learned potentials"}, "ground_state": {"method": "r²SCAN", "program": "dft", "energy_above_hull_meV_per_atom": 62, "magnetic_order": "none"}, "notes_on_the_results": {"notes": ["The conductivity would be 15% higher without four-phonon scattering, and unchanged in the relaxation-time approximation.", "Our own correction for the longest sound waves, which phono3py's mesh samples poorly, gives 13% of the conductivity.", "The grains' walls are taken to scatter every phonon. The conductivity in grains includes 0.20 W/(m K) of tunnelling, which was calculated again with the walls' scattering added to the modes' widths. The values by axis within one grain include tunnelling.", "Tunnelling isn't calculated again for the mean values without four-phonon scattering and with one isotope of each element, but is held at 0.20 W/(m K).", "By the fitted force constants, the lowest optical mode at Γ is 46 cm⁻¹, moving the atoms mostly along c, with 77% of its kinetic energy on Sb and 16% on Mg; and the lowest mode of the waves that double the cell, at q = (1/2, 0, 1/2), is 26 cm⁻¹, with 67% of its kinetic energy on Sb and 28% on Zn. Under 40 cm⁻¹ the fit can be off by tens of cm⁻¹, and can hide a weak instability. A mode can be low because its atoms are heavy, so these shares needn't show which atom is held most loosely.", "At 300 K its phonons are strongly damped. Heat then also shifts their frequencies, which is left out, and can change the value by a third or more.", "A separate calculation of its harmonic spectrum, by frozen waves, found no imaginary mode at its own wavevectors.", "The remaining notes are on the crystal's structure and ground state.", "Another structure of this formula, one from the Materials Project in space group P3m1, lies 44 meV per atom below the crystal."]}, "run_times": {"this_property": ["Drawing of randomly displaced supercells: 2 s on 4 vCPUs (AMD EPYC).", "r²SCAN single point, 132 runs: from 12 s (30 atoms, 20 k-points) to 1.9 min (50 atoms, 32 k-points) on 16 vCPUs, summing to 80 min.", "phono3py and FourPhonon, phonon Boltzmann transport with three-phonon scattering and randomly sampled four-phonon processes, after a fit of force constants to given forces (10 atoms, 990 three-phonon q-points): 5.5 min on 16 vCPUs (Intel Xeon).", "Together these used 23 vCPU-hours."]}}